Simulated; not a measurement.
{"formula": "Ca2NbN3", "space_group": "Cmc2_1", "property": "spontaneous polarisation and its reversal", "method": {"name": "r²SCAN, by the Berry phase along a path from a relaxed non-polar structure, at 0 K", "program": "The DFT code, with our own scripts for that structure, the path, the branch and the barrier", "known_error": "In our tests on 22 ferroelectric phases, the polarisation at 0 K was typically 28% from the one measured at finite temperature and usually too high, by half or more in all five with barriers under 5 meV per atom. At worst it was 6.6 times the measured one in SrBi₂Ta₂O₉ and 3.5 times in Sn₂P₂S₆, or 1.9 and 2.3 times other published values, which we took up only after seeing those misses. No measurement tests the barrier or the field."}, "notes": ["The polarisation is the change from the reference, a non-polar structure halfway to the reversed crystal, on the one branch that the Berry phase follows over 6 points of a path from there to the crystal, which are interpolated and not relaxed. It is the charge that this route carries, and one that moves other atoms, or turns whole molecules, can give another size or the opposite sign.", "The reference was relaxed with its symmetry held, and is given with its own axes, origin and order of sites.", "The shifts of the crystal's sites run from the reference to the crystal, and are measured from the mean of the N atoms.", "The reference is the top of the path. Another route could be easier.", "The ideal field comes from the path's steepest slope of the energy against the polarisation, with the whole crystal turning over at once. Real crystals switch at far lower fields, by moving the walls between domains, if they don't break down first.", "Of four far references that were found, DFT was given only the two that a learned potential, PET-OMat, chose after relaxing each itself. No value here is the potential's.", "References were sought only in the crystal's primitive cell. An antipolar order that needs a larger cell wasn't tried, and could lie far lower, even below the crystal.", "The remaining notes are on the crystal's structure and ground state.", "The gap in r²SCAN is typically 20 to 30% too narrow, by our tests."], "caution": "Some of these results are doubtful; see the notes after them.", "structure": {"cell": {"a": 11.351, "b": 6.727, "c": 5.075}, "sites": [["Ca", "8b", 0.1645, 0.1638, 0], ["Nb", "4a", 0, 0.3402, 0.5336], ["N", "4a", 0, 0.3727, 0.9187], ["N", "8b", 0.1426, 0.191, 0.4792]], "relaxed_in": "r²SCAN", "starting_structure": "a guess, made by putting other elements into a known structure and scaling its cell"}, "values": {"spontaneous_polarisation_μC_per_cm2": 52.3, "switching_barrier_upper_bound_meV_per_atom": 40.2, "polar_well_depth_upper_bound_meV_per_atom": 40.2, "ideal_switching_field_upper_bound_MV_per_cm": 12.3, "its_components_along_the_axes_μC_per_cm2": {"c": 52.3}, "quanta_between_branches_μC_per_cm2": {"c": 42.0}, "shifts_along_the_polarisation_Å": {"Ca": 0.21, "Nb": 0.38, "N1": -0.2, "N2": 0.1}, "reference_band_gap_eV": 1.85, "reference_energy_above_the_crystal_meV_per_atom": 40.2, "reference_structure": {"space_group": "Cmcm", "cell": {"a": 11.539, "b": 6.928, "c": 4.661}, "sites": [["Ca", "8g", 0.1643, 0.161, 0.25], ["Nb", "4c", 0, 0.6584, 0.25], ["N", "4c", 0, 0.3668, 0.25], ["N", "8g", 0.1411, 0.8058, 0.25]]}}, "ground_state": {"method": "r²SCAN", "program": "dft", "energy_above_hull_meV_per_atom": 0, "magnetic_order": "none"}, "notes_on_the_results": {"notes": ["The path has a gap at every point that was calculated.", "The search went on to far references, which take a large shear, or a shift of over 1.2 Å for some atom or 0.56 Å as a root mean square. Their paths' values are printed only for comparison, since a real crystal may well not switch by so long a route.", "A far one, in space group P2_12_12, lies 621 meV per atom above the crystal. Its unrelaxed path's barrier is 876 meV per atom, and it carries 10.3 μC/cm².", "A far one, in space group Cccm, lies 906 meV per atom above the crystal. It gives no polarisation, since it has no gap, or one under 0.15 eV, in r²SCAN (whose gaps are usually too narrow).", "The remaining notes are on the crystal's structure and ground state.", "The crystal's relaxation moved far from the starting structure."]}, "run_times": {"this_property": ["r²SCAN relaxation, 5 runs (12 atoms, 48 k-points): from 15 s (2 steps) to 68 s (14 steps) on 4 vCPUs (Intel Xeon), summing to 2.9 min.", "r²SCAN relaxation, 2 runs (12 atoms): 8 s (200 k-points, 5 steps) and 22 s (432 k-points, 2 steps) on 16 vCPUs.", "r²SCAN single point, 2 runs (12 atoms, 192 k-points): 21 to 30 s each on 4 vCPUs (Intel Xeon).", "r²SCAN single point with band energies, 4 runs (12 atoms, 48 k-points): from 21 s (bands at 19 k-points) to 33 s (bands at 88 k-points) on 4 vCPUs (Intel Xeon), summing to 99 s.", "r²SCAN single point with Berry-phase polarisation, 17 runs (12 atoms): from 21 s (175 k-points) to 69 s (252 k-points) on 4 vCPUs (Intel Xeon), summing to 12 min.", "The learned potential PET-OMat, screening of polarisation-switching paths (12 atoms, 4 paths): 25 s on 4 vCPUs (Intel Xeon).", "Together these used 79 vCPU-minutes."]}}